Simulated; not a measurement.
{"step": "RuCl2(CO)* → RuCl2* + CO*", "face": "Ru(0001)", "about": "Part of a network of reactions for the thermal atomic layer deposition of Ru on itself. The slab was cut from the crystal at rev-vdW-DF2's lattice (a = 2.711, c = 4.276 Å), and is 6.4 Å thick, with its lowest 50% of atoms held. In rev-vdW-DF2's tests of this slab with Cl, CO and an adatom, a finer k-mesh than the energies' moved an energy of adsorption by up to 0.01 eV (0.5%), a wider cell (where the site was the same) by 0.01 eV (0.6%), and more held layers by 0.07 eV (3.3%), where the percentages are of those energies' mean size.", "method": "Plane-wave PAW DFT in our DFT code. rev-vdW-DF2 made the structures and vibrations, from starts that learned potentials proposed, and r²SCAN+rVV10, optB88-vdW and RPBE are single points on those structures. optB88-vdW is close kin to rev-vdW-DF2, so their agreement shows little, and RPBE has no dispersion, so it binds large fragments too weakly. A star marks what is adsorbed. Each fragment is alone in its cell on a clean face, where a film that grows is crowded and rough. Energies are electronic, with no zero-point energy unless they say so. The slab is Ru64, with its lowest 32 atoms held, in a cell of 1.02 nm² by 22.5 Å, with a dipole correction. Its k-mesh is 2×2 shifted for structures and 3×3 shifted for energies, which are extrapolated from a Gaussian smearing of 0.2 eV. Each energy had a search for lower electronic states. rev-vdW-DF2's also tested for a magnet, and the other methods have spin only where it found one. Wavenumbers are with the slab held still, so by the reduced mass the stretch of a bond to one of its atoms is too low, by up to about half where that atom is much the lighter. Reactants and products are each at their lowest found, and apart, from runs that aren't among those timed here. Atoms count as bonded within 1.22 times the sum of their covalent radii plus 0.1 Å, and hollows of different stacking aren't told apart.", "search": "The learned potential PET-MAD began 18 scans and 40 guesses with the bonds half made, and refined the lowest, which it also tried at 24 other places. Another learned potential climbed from 32 copies of the lowest tops. DFT tried 2 of the lowest paths, and a lower one may exist. Moves between sites and conformers are taken to be faster than the step. One calculator jumped between all these structures, which is the likely cause of any warning on its trajectory's energy.", "known_errors": ["Against 15 barriers of small molecules on Ru, Rh, Ir and NiAl, derived from measurements (three are those of functionals that match molecular beams, one of them RPBE), the mean absolute error was 0.41 eV (46% of the mean size) in rev-vdW-DF2, 0.50 (55%) in r²SCAN+rVV10, 0.35 (39%) in optB88-vdW and 0.16 (18%) in RPBE. On average rev-vdW-DF2 put the 7 from the gas 0.56 eV (77%) too low, the 5 splittings on the surface 0.29 eV (31%) too low and the 3 recombinations 0.28 eV (22%) too high. In rev-vdW-DF2, 29 differences between them of over 0.2 eV (0.87 on average) were 58% off, and 86% had the right sign. So rev-vdW-DF2 missed our pass mark (0.2 eV and 25%, with differences under 50% off and 85% right in sign). RPBE met it. Trends between faces are barely tested. No measured case had a halogen, a precursor or a large ligand, or was on Mo or a silicide.", "In all 26 whole reactions that were checked against tabulated enthalpies (of metal halides, carbonyls and RuO₄), all four methods put the way from the gaseous precursor to the film too far uphill, by a mean 1.6 to 1.9 eV a molecule (47% to 57% of the mean size). Their spread doesn't show this error, and how it's shared among the steps is unknown.", "A random 162 steps were searched again on PET-MAD alone, about three times as hard and from another seed. In rev-vdW-DF2 its top was over 0.1 eV lower (about 14% of a typical barrier) in 24, and that much higher in 11. Only 10 of the lower ones were converged saddles that lead to the products, and those were at most 0.5 eV lower.", "As a test of the program alone, VASP made r²SCAN+rVV10 single points on the same structures for 1099 steps of smaller fragments without spin. Its barriers differed from our DFT code's by a mean 0.004 eV (0.6% of their mean size), and by at most 0.03."], "outcome": "The top is a saddle that was converged on DFT's forces, with a negative curvature along its mode. DFT relaxations from its two sides gave the structures before and after it. Those could stop at 0.05 eV/Å, so either may be a shelf and no true minimum.", "top_above_the_reactants_eV": {"rev-vdW-DF2": 0.15, "r²SCAN+rVV10": 0.12, "optB88-vdW": 0.1, "RPBE": 0.0, "range": "0.15 eV, of values near zero (0.05 eV without RPBE)"}, "reaction_energy_eV": {"rev-vdW-DF2": -0.4, "r²SCAN+rVV10": -0.45, "optB88-vdW": -0.48, "RPBE": -0.68, "range": "0.28 eV, 56% of their mean size (0.08 eV without RPBE)", "signs": "agree"}, "rates": {"about": "By transition-state theory, at kT/h over the highest in free energy of the top and the two sides, with no tunnelling, diffusion or count of equivalent paths. Where two fragments meet, a constant is per site, and is to be multiplied by both coverages. The adsorbate's atoms vibrate harmonically on a rigid slab, with imaginary modes and those under 50 cm⁻¹ raised to that, which understates the entropy of what is loosely bound.", "°C": [200, 300, 400], "forward": {"rev-vdW-DF2_zero_point_change_to_the_top_eV": 0.01, "rev-vdW-DF2_prefactor_over_the_top_at_300_°C_per_s": "7.1e+12", "log10_rate_constant_per_s": {"rev-vdW-DF2": [11.1, 11.4, 11.7], "r²SCAN+rVV10": [11.4, 11.7, 11.9], "optB88-vdW": [11.7, 11.9, 12.1], "RPBE": [12.7, 12.7, 12.8], "range": [1.6, 1.3, 1.1], "range_without_RPBE": [0.6, 0.5, 0.4]}}, "backward": {"rev-vdW-DF2_zero_point_change_to_the_top_eV": -0.02, "rev-vdW-DF2_prefactor_over_the_top_at_300_°C_per_s": "2.8e+12", "log10_rate_constant_per_s": {"rev-vdW-DF2": [6.8, 7.8, 8.5], "r²SCAN+rVV10": [6.6, 7.6, 8.4], "optB88-vdW": [6.5, 7.6, 8.3], "RPBE": [5.4, 6.7, 7.5], "range": [1.4, 1.1, 1.0], "range_without_RPBE": [0.3, 0.2, 0.2]}}}, "in_rev-vdW-DF2": {"apart": {"RuCl2(CO)*": "Ru to 3 Ru; C to 3 Ru; O to 1 Ru; Cl to 1 Ru (×2)", "RuCl2*": "Ru to 4 Ru; Cl to 1 Ru (×2)", "CO*": "C to 1 Ru"}, "along_the_path": {"before": {"eV_against_the_top_on_the_structures_mesh": -0.15, "parting_Ru1–C2_Å": 2.02, "bonded": "Ru to 3 Ru; C to 1 Ru; Cl to 1 Ru; Cl to 2 Ru"}, "top": {"eV_against_the_top_on_the_structures_mesh": 0.0, "parting_Ru1–C2_Å": 2.41, "bonded": "Ru to 4 Ru; C to 1 Ru; Cl to 1 Ru (×2)"}, "after": {"eV_against_the_top_on_the_structures_mesh": -0.5, "parting_Ru1–C2_Å": 4.49, "bonded": "Ru to 4 Ru; C to 3 Ru; Cl to 1 Ru (×2)"}}, "at_the_top": {"bonds_to_the_slab_Å": {"Ru1–Ru(s)": [2.31, 2.54, 2.98, 3.11], "C2–Ru(s)": [1.91], "Cl4–Ru(s)": [2.46], "Cl5–Ru(s)": [2.43]}, "own_bonds_Å": {"Ru1–C2": 2.41, "C2–O3": 1.17, "Ru1–Cl4": 2.34, "Ru1–Cl5": 2.32}, "bader_charge_e": -0.75, "bader_charges_e": {"Ru1": 0.45, "C2": 0.78, "O3": -1.09, "Cl4": -0.45, "Cl5": -0.44}, "work_function_eV": {"clean": 5.3, "with_it": 5.3}, "d_band_centre_of_the_bonded_atoms_when_clean_eV": -1.46, "largest_move_of_a_slab_atom_Å": 0.22, "wavenumbers_cm-1": "120i 47 55 61 82 128 163 176 188 265 276 309 388 415 1868", "structure_Å": "Ru1 0.00 0.00 1.96; C2 2.40 -0.15 1.94; O3 2.86 -0.18 3.02; Cl4 -0.04 -2.27 2.50; Cl5 -0.17 2.25 2.48; Ru(s) 0.24 -2.45 0.06; Ru(s) -1.24 -0.12 0.02; Ru(s) 1.76 -0.09 0.14; Ru(s) 0.25 2.30 0.09"}}, "run_times": ["a search for a fragment's poses with the learned potential PET-MAD (69 atoms): 765 s on 16 vCPUs (AMD EPYC).", "a search for a step's saddles with the learned potential PET-MAD (69 atoms): 1,100 s on 16 vCPUs (AMD EPYC).", "rev-vdW-DF2 search for a saddle and its ends in our DFT code, with the learned potential PET-MAD choosing the steps, 2 runs (69 atoms): 711 to 1,086 s each on 16 vCPUs (AMD EPYC).", "rev-vdW-DF2 relaxation of a slab in our DFT code (64 atoms): 29 s on 16 vCPUs (AMD EPYC).", "rev-vdW-DF2 single point on a slab in our DFT code, with a search for lower electronic states, 3 runs (64 to 69 atoms): 16 to 347 s each on 16 vCPUs (AMD EPYC).", "r²SCAN+rVV10 single point on a slab in our DFT code, with a search for lower electronic states, 2 runs (64 to 69 atoms): 130 to 188 s each on 16 vCPUs (AMD EPYC).", "optB88-vdW single point on a slab in our DFT code, with a search for lower electronic states, 2 runs (64 to 69 atoms): 32 to 72 s each on 16 vCPUs (AMD EPYC).", "RPBE single point on a slab in our DFT code, with a search for lower electronic states, 2 runs (64 to 69 atoms): 24 to 53 s each on 16 vCPUs (AMD EPYC).", "searches for saddles and their ends with a learned potential, and not DFT (69 atoms): 27 s on one shared H100.", "rev-vdW-DF2 force constants of an adsorbate by finite differences in our DFT code (69 atoms): 595 s on 16 vCPUs (AMD EPYC)."]}